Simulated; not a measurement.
{"formula": "Na2ThGeSe4", "space_group": "P2/m", "property": "Bader charges", "method": {"name": "r²SCAN+rVV10, with Bader's analysis of the density", "program": "our DFT code", "known_error": "In our tests on over 100 crystals, our DFT code's and VASP's mean charges of an element differed by 0.01 e in the median, and by about 0.3 e at most, in perchlorates, where our DFT code's match a calculation with all the electrons."}, "notes": ["Sites are numbered by element in the order of the structure's list, and are given only where an element's atoms differ by 0.05 e or more.", "A Bader charge is not an oxidation state: in a salt it's usually smaller, and in an alloy it also counts how the atoms share the space.", "Our own script averages the atoms' charges, and gives any maximum of the density on a bond between two like atoms of a non-metal or metalloid to those atoms.", "The values leave out spin–orbit coupling.", "The remaining notes are on the crystal's structure and ground state.", "The gap in r²SCAN+rVV10 is typically 20 to 30% too narrow, by our tests."], "structure": {"cell": {"a": 7.205, "b": 4.203, "c": 7.196, "beta": 109.15}, "sites": [["Na", "1a", 0, 0, 0], ["Na", "1e", 0.5, 0.5, 0], ["Th", "1f", 0, 0.5, 0.5], ["Ge", "1g", 0.5, 0, 0.5], ["Se", "2m", 0.2498, 0, 0.7358], ["Se", "2n", 0.2587, 0.5, 0.2704]], "relaxed_in": "r²SCAN+rVV10", "starting_structure": "a calculated one from the Alexandria database"}, "values": {"mean_charges_e": {"Na": 0.86, "Th": 2.21, "Ge": 0.78, "Se": -1.18}, "charges_of_unlike_sites_e": {"Se1": -1.22, "Se2": -1.13}, "mean_basin_volumes_Å3": {"Na": 9.7, "Th": 21.9, "Ge": 18.8, "Se": 36.5}}, "ground_state": {"method": "r²SCAN+rVV10", "program": "our DFT code", "energy_above_hull_meV_per_atom": 56, "magnetic_order": "none"}, "run_times": {"this_property": ["Our DFT code, r²SCAN+rVV10 single point with Bader charges (8 atoms, 200 k-points): 43 s on 4 vCPUs (Intel Xeon)."]}}